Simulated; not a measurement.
{"formula": "NbVIrPt", "space_group": "Pmmm", "property": "orbital make-up of the electronic states", "method": {"name": "r²SCAN, with Löwdin's projections of the states", "program": "our DFT code", "known_error": "In our tests on 61 crystals, our DFT code and VASP agreed within 0.05 eV on a centre and 1 point on a share nine times in ten, but another choice of orbitals often changes a share by 10 to 60% of itself, and typically moves a centre by 0.1 eV, or by 0.3 for an early metal's d and 0.7 for a metal's p."}, "notes": ["Our DFT code projects the states on free atoms' orbitals, made orthogonal by Löwdin's method, and our own script averages over energy, so counts and shares are approximate.", "A shell's centre is the mean energy of the middle 80% of its filled states, over all its element's atoms, and its marks are the means around their 10% and 90% points. Its count includes its share of the bonds, so a formally empty shell has one too.", "Energies are from the Fermi level, and states are counted down to −12 eV, or −17 for Nb 4d and V 3d. A shell may have gaps between its marks, so its centre is a mean and needn't be a level. Weight in a distant band can pull a mark far out, and the centre too.", "Densities of states are of both spins, and are converged to about 5%, except beside narrow peaks and in dips. Those at the Fermi level are averaged over about 0.1 eV, so beside a steep edge they take in its tail.", "The rest of the states lies in shells that aren't named, such as most elements' outer s, or in no orbital, as between the atoms. Most metals' empty p shells aren't projected on, so their neighbours' counts and shares take in part of that weight.", "These states are calculated without spin–orbit coupling, which would split Ir 5d and Pt 5d."], "caution": "The crystal's structure or ground state is in some doubt; see the notes after the results.", "values": {"filled_shells": {"Nb 4d": {"electrons_per_atom": 4.3, "centre_eV": -3.06, "lower_mark_eV": -5.9, "upper_mark_eV": -0.6}, "V 3d": {"electrons_per_atom": 3.8, "centre_eV": -1.92, "lower_mark_eV": -5.1, "upper_mark_eV": -0.4}, "Ir 5d": {"electrons_per_atom": 7.9, "centre_eV": -3.39, "lower_mark_eV": -5.6, "upper_mark_eV": -1.4}, "Pt 5d": {"electrons_per_atom": 8.8, "centre_eV": -4.36, "lower_mark_eV": -5.9, "upper_mark_eV": -1.9}}, "states_at_the_fermi_level_per_eV_per_atom": 0.58, "mean_states_per_eV_per_atom_in_ranges_from_the_fermi_level": {"−1.5 to 0 eV": 0.9, "−0.3 to 0 eV": 0.65, "0 to 0.3 eV": 0.67, "0 to 1.5 eV": 0.85}, "shares_at_the_fermi_level_percent": {"V 3d": 42, "Nb 4d": 28, "Ir 5d": 12, "Pt 5d": 8, "the rest": 11}, "states_at_the_fermi_level_per_eV_per_atom_of_its_element": {"Nb 4d": 0.64, "V 3d": 0.98, "Ir 5d": 0.27, "Pt 5d": 0.19}}, "structure": {"cell": {"a": 3.896, "b": 3.889, "c": 3.975}, "sites": [["Nb", "1a", 0, 0, 0], ["V", "1d", 0.5, 0, 0.5], ["Ir", "1f", 0.5, 0.5, 0], ["Pt", "1g", 0, 0.5, 0.5]], "relaxed_in": "r²SCAN", "starting_structure": "a calculated one from the Alexandria database"}, "ground_state": {"method": "r²SCAN", "program": "our DFT code", "energy_above_hull_meV_per_atom": 35, "magnetic_order": "antiferromagnetic"}, "notes_on_the_results": {"notes": ["Within 1.5 eV of the Fermi level the density of states, per eV and atom and averaged over about 0.1 eV, is highest (1.38) at +1.45 eV. Within 1.5 eV of the Fermi level it is lowest (0.58) at +0.05 eV.", "The remaining notes are on the crystal's structure and ground state.", "Only some starts reach its moments, and DFT often gives such a metal moments that the real one lacks, so this one's may not be real."]}, "run_times": {"this_property": ["Our DFT code, r²SCAN single point with density of states (8 atoms, 441 k-points, 2,448-point k-mesh for the density of states, spin-polarised): 52 s on 16 vCPUs (AMD EPYC)."]}}